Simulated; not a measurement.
{"formula": "Ti4AgIn5", "space_group": "P4/mmm", "property": "surface energy and work function", "of": {"face": "(0 0 1)", "termination": "half a plane of Ag, with In at 2.15 Å beneath it as cut"}, "method": {"name": "r²SCAN on a slab", "program": "dft"}, "notes": ["The cut leaves half of one plane on each side, and a face that ends in a whole plane can have very different values.", "The cut breaks 44.3 Ag–In (3.03 Å) and 11.1 Ag–Ag (3.00 Å) bonds per nm², for the two new faces together.", "The slab is bare and stoichiometric. A learned potential (PET-OMat) chose its cut and starting positions, from which r²SCAN relaxed it."], "caution": "Some of these results are doubtful; see the notes after them.", "values": {"surface_energy_J_per_m2": null, "work_function_eV": null}, "structure": {"cell": {"a": 3.004, "c": 21.314}, "sites": [["Ti", "2g", 0, 0, 0.1996], ["Ti", "2g", 0, 0, 0.3994], ["Ag", "1a", 0, 0, 0], ["In", "1d", 0.5, 0.5, 0.5], ["In", "2h", 0.5, 0.5, 0.101], ["In", "2h", 0.5, 0.5, 0.2998]], "relaxed_in": "r²SCAN", "starting_structure": "a calculated one from the Alexandria database", "slab": {"atoms": 40, "thickness_A": 21.3, "surface_cell": {"a": 6.01, "b": 6.01, "gamma": 90.0}}}, "ground_state": {"method": "r²SCAN", "program": "dft", "energy_above_hull_meV_per_atom": 27, "magnetic_order": "antiferromagnetic"}, "notes_on_the_results": {"notes": ["The slab, or the cell that it's set against, may not have kept the crystal's state of spins and orbitals. So its figures are unreliable, and none is given as a value.", "The remaining notes are on the crystal's structure and ground state.", "Only some starts reach its moments, and DFT often gives such a metal moments that the real one lacks, so this one's may not be real."], "on_the_method": {"known_error": "None applies, since it gives no value."}}, "run_times": {"this_property": ["The learned potential PET-OMat, first guess at the structure, which DFT may not use (20 atoms): 6 s on 4 vCPUs (AMD EPYC).", "The learned potential PET-OMat, screening and relaxations of candidate slabs, 5 runs: from 9 s (at most 96 atoms) to 2.0 min (at most 96 atoms, 7 faces) on 16 vCPUs, summing to 4.7 min.", "r²SCAN relaxation in a fixed cell, 4 runs (spin-polarised, cell with vacuum): from 27 s (20 atoms, 81 k-points, 4 steps) to 20 min (80 atoms, 12 k-points, 6 steps) on 16 vCPUs (Intel Xeon), summing to 31 min.", "r²SCAN relaxation in a fixed cell (80 atoms, 12 k-points, spin-polarised, cell with vacuum, 5 steps): 7.0 min on 32 vCPUs (Intel Xeon).", "r²SCAN single point, 8 runs (spin-polarised): from 69 s (20 atoms, 169 k-points, cell with vacuum) to 22 min (80 atoms, 27 k-points, cell with vacuum) on 16 vCPUs, summing to 60 min.", "r²SCAN single point, with its SCF unconverged, 2 runs (80 atoms, 27 k-points, spin-polarised, cell with vacuum): 2.8 to 5.3 h each on 32 vCPUs (Intel Xeon).", "r²SCAN single point, out of memory (80 atoms, 27 k-points, spin-polarised, cell with vacuum): 5 s on 32 vCPUs (Intel Xeon).", "Together these used 291 vCPU-hours.", "These runs were for 5 cuts of its faces together."]}}